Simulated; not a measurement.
{"formula": "AgCr2Te4", "space_group": "Fd-3m", "property": "shifts of the vibrations at Γ with pressure", "method": {"name": "harmonic modes at Γ, from force constants by displacements in r²SCAN+rVV10, in cells with 2% less and more volume, with the shape and atoms relaxed, in the same magnetic order", "program": "The DFT code, with our own scripts for the modes and their slopes", "known_error": "In our only test on a metal, Sb, the slope was nearly twice the measured one, while in 14 insulators without moments, half of 62 measured slopes, all under 10 cm⁻¹ per GPa, were met within 0.4."}, "notes": ["A Grüneisen parameter is −d ln ν/d ln V, and a slope is that times the frequency over the bulk modulus, both at zero pressure and 0 K.", "In our tests, two codes' Grüneisen parameters differed by up to 0.15 for lines above 170 cm⁻¹, and mostly by up to 0.4 for those from 90 to 150, and none under 90 was compared. For a line near 90 cm⁻¹ that pressure softens fast, they were −5.9 and −4.4.", "In our tests on 20 non-magnetic metals in r²SCAN, 1.5 times the k-points along each axis changed the highest line's Grüneisen parameter by 3% or less in 18, and by 10 and 14% in the other two.", "The k-points can move a metal's low modes far: in our tests a denser mesh raised one by half in one metal, and made a large imaginary one real in another.", "The values leave out spin–orbit coupling.", "The remaining notes are on the crystal's structure and ground state.", "r²SCAN+rVV10 can give a metal moments that are too large, or that the real one lacks, and can choose the wrong order."], "caution": "Some of these results are doubtful; see the notes after them.", "structure": {"origin_choice": 2, "cell": {"a": 11.422}, "sites": [["Ag", "8a", 0.125, 0.125, 0.125], ["Cr", "16d", 0.5, 0.5, 0.5], ["Te", "32e", 0.2618, 0.2618, 0.2618]], "relaxed_in": "r²SCAN+rVV10", "starting_structure": "a measured one from the Crystallography Open Database"}, "values": {"highest_mode_slope_cm-1_per_GPa": 6.9, "highest_mode_gruneisen_parameter": 1.68, "least_gruneisen_parameter_of_modes_from_50_cm-1": -0.1, "modes": [{"frequency_cm-1": 64, "symmetry": "T1u", "allowed_in": "infrared", "gruneisen_parameter": -0.1, "slope_cm-1_per_GPa": -0.1, "kinetic_energy_and_motion": "Te 54%, Ag 36%"}, {"frequency_cm-1": 66, "symmetry": "T2u", "allowed_in": "neither Raman nor infrared", "gruneisen_parameter": -0.1, "slope_cm-1_per_GPa": -0.1, "kinetic_energy_and_motion": "Te 83%, Cr 17%"}, {"frequency_cm-1": 72, "symmetry": "T2g", "allowed_in": "Raman", "gruneisen_parameter": 1.4, "slope_cm-1_per_GPa": 1.7, "kinetic_energy_and_motion": "Ag 65%, Te 35%"}, {"frequency_cm-1": 101, "symmetry": "Eu", "allowed_in": "neither Raman nor infrared", "gruneisen_parameter": 0.3, "slope_cm-1_per_GPa": 0.5, "kinetic_energy_and_motion": "Te 87%"}, {"frequency_cm-1": 102, "symmetry": "T1g", "allowed_in": "neither Raman nor infrared", "gruneisen_parameter": 1.3, "slope_cm-1_per_GPa": 2.3, "kinetic_energy_and_motion": "Te 100%"}, {"frequency_cm-1": 104, "symmetry": "Eg", "allowed_in": "Raman", "gruneisen_parameter": 1.3, "slope_cm-1_per_GPa": 2.3, "kinetic_energy_and_motion": "Te 100%"}, {"frequency_cm-1": 120, "symmetry": "T2g", "allowed_in": "Raman", "gruneisen_parameter": 1.4, "slope_cm-1_per_GPa": 2.8, "kinetic_energy_and_motion": "Te 96%"}, {"frequency_cm-1": 146, "symmetry": "T1u", "allowed_in": "infrared", "gruneisen_parameter": 2.5, "slope_cm-1_per_GPa": 6.2, "kinetic_energy_and_motion": "Ag 49%, Te 40%; stretches Ag–Te"}, {"frequency_cm-1": 147, "symmetry": "A2u", "allowed_in": "neither Raman nor infrared", "gruneisen_parameter": 1.4, "slope_cm-1_per_GPa": 3.5, "kinetic_energy_and_motion": "Te 89%"}, {"frequency_cm-1": 161, "symmetry": "T2g", "allowed_in": "Raman", "gruneisen_parameter": 2.5, "slope_cm-1_per_GPa": 6.7, "kinetic_energy_and_motion": "Te 69%, Ag 31%; stretches Ag–Te"}, {"frequency_cm-1": 164, "symmetry": "A1g", "allowed_in": "Raman", "gruneisen_parameter": 1.8, "slope_cm-1_per_GPa": 4.8, "kinetic_energy_and_motion": "Te 100%"}, {"frequency_cm-1": 209, "symmetry": "Eu", "allowed_in": "neither Raman nor infrared", "gruneisen_parameter": 1.79, "slope_cm-1_per_GPa": 6.3, "kinetic_energy_and_motion": "Cr 87%; stretches Cr–Te"}, {"frequency_cm-1": 213, "symmetry": "T2u", "allowed_in": "neither Raman nor infrared", "gruneisen_parameter": 1.56, "slope_cm-1_per_GPa": 5.6, "kinetic_energy_and_motion": "Cr 83%, Te 17%; stretches Cr–Te"}, {"frequency_cm-1": 225, "symmetry": "T1u", "allowed_in": "infrared", "gruneisen_parameter": 1.48, "slope_cm-1_per_GPa": 5.7, "kinetic_energy_and_motion": "Cr 82%, Te 18%; stretches Cr–Te"}, {"frequency_cm-1": 237, "symmetry": "T1u", "allowed_in": "infrared", "gruneisen_parameter": 1.47, "slope_cm-1_per_GPa": 5.9, "kinetic_energy_and_motion": "Cr 83%, Te 17%; stretches Cr–Te"}, {"frequency_cm-1": 244, "symmetry": "A2u", "allowed_in": "neither Raman nor infrared", "gruneisen_parameter": 1.68, "slope_cm-1_per_GPa": 6.9, "kinetic_energy_and_motion": "Cr 89%; stretches Cr–Te"}], "bulk_modulus_GPa": 59}, "ground_state": {"method": "r²SCAN+rVV10", "program": "dft", "energy_above_hull_meV_per_atom": 0, "magnetic_order": "ferromagnetic"}, "notes_on_the_results": {"notes": ["If it's really a metal, free electrons largely hide the infrared lines.", "A separate calculation of its harmonic spectrum, by frozen waves, found no imaginary mode at its own wavevectors.", "The remaining notes are on the crystal's structure and ground state.", "Spin–orbit coupling takes the ground state's density of states at the Fermi level from 0.37 to 0.29 per eV per atom."]}, "run_times": {"this_property": ["r²SCAN+rVV10 relaxation in a fixed cell, 3 runs (14 atoms, 6×6×6 k-mesh, spin-polarised): from 20 s (2 steps) to 27 s (3 steps) on 16 vCPUs (AMD EPYC), summing to 71 s.", "r²SCAN+rVV10 finite-difference Γ-point phonons with their ground state, 3 runs (14 atoms, 6×6×6 k-mesh, spin-polarised): 6.7 to 7.3 min each on 16 vCPUs (AMD EPYC), summing to 21 min.", "Together these used 5.9 vCPU-hours."]}}